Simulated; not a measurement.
{"formula": "LuB2", "space_group": "P6/mmm", "property": "relaxed structure and ground state", "method": {"name": "r²SCAN0", "program": "dft", "in_general": "The crystal is relaxed with density functional theory in a plane-wave PAW code, using r²SCAN0, a hybrid of r²SCAN with a quarter of exact exchange, with spin. DFT starts from a learned potential's guess (PET-MAD or PET-OMat) where that lies near the starting structure, and from the starting structure too where the guess goes far. A few collinear magnetic orders are tried wherever a moment survives, and the relaxation keeps the starting symmetry unless such an order lowers it. All this is at 0 K, for perfectly ordered crystals, without zero-point energy, spin–orbit coupling, a Hubbard U or long-range dispersion forces. Here r²SCAN relaxes each crystal first and searches its magnetic orders. r²SCAN0 then relaxes it again on a coarser k-mesh, and its energy is corrected to the usual mesh by the change that r²SCAN shows between the two. In HSE06, where we tested it, that leaves an error of about 2 meV per atom in an insulator, and up to 20 in a metal. Where both functionals give a crystal no moments and a gap of over 0.15 eV, and r²SCAN shows that the coarser mesh displaces its structure, that is corrected in the same way."}, "notes": ["r²SCAN0 began from r²SCAN's result, and ran on a coarser k-mesh. Its energy is corrected to the usual mesh by the change that r²SCAN shows between the two, which in a metal leaves it uncertain by 5 to 20 meV per atom."], "structure": {"cell": {"a": 3.236, "c": 3.7}, "sites": [["Lu", "1a", 0, 0, 0], ["B", "2d", "1/3", "2/3", 0.5]], "relaxed_in": "r²SCAN0", "starting_structure": "a measured one from the Crystallography Open Database", "before_relaxation": {"space_group": "P6/mmm", "cell": {"a": 3.244, "c": 3.706}, "sites": [["Lu", "1a", 0, 0, 0], ["B", "2d", "1/3", "2/3", 0.5]]}}, "values": {"volume_Å3_per_atom": 11.19, "density_g_per_cm3": 9.73, "formation_energy_eV_per_atom": -0.738, "band_gap_eV": 0.0, "magnetic_order": "none"}, "measured": ["Measured at an unlisted temperature: a = 3.244 Å and c = 3.706 Å (High Temperatures-High Pressures 22, 453, 1990; COD 1510749). The relaxed volume is 0.7% smaller."], "notes_on_the_results": {"notes": ["Relaxed LuB₂: space group P6/mmm, 3 atoms in the primitive cell, 11.19 Å³ per atom, 9.73 g/cm³", "Neighbours: Lu has 12 B at 2.63 Å and 6 Lu at 3.24 Å. B has 3 B at 1.87 Å and 6 Lu at 2.63 Å.", "Formation energy: −0.738 eV per atom, from hcp Lu (space group P6_3/mmc, ferromagnetic in the lowest state that our search found in r²SCAN0, unlike the real metal) and α-rhombohedral B (space group R-3m).", "Magnetism: no moments. No lower state with moments came from a search in r²SCAN.", "r²SCAN had relaxed the crystal to 11.11 Å³ per atom.", "Band gap (r²SCAN0): none, so it is a metal."]}, "run_times": {"this_calculation": ["r²SCAN single point, 6 runs (3 atoms): from 3 s (1,210 k-points, spin-polarised, light settings) to 8 s (7,938 k-points) on 4 vCPUs, summing to 31 s.", "r²SCAN relaxation, 2 runs (3 atoms): 5 s (1,440 k-points, 5 steps) and 11 s (7,938 k-points, 4 steps) on 4 vCPUs.", "r²SCAN0 relaxation (3 atoms, 900 k-points, 5 steps): 2.0 min on 16 vCPUs (Intel Xeon).", "Together these used 35 vCPU-minutes."]}}